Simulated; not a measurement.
{"formula": "Hg2TeS", "space_group": "I-42d", "property": "electric field gradients and quadrupole couplings", "method": {"name": "r²SCAN+rVV10", "program": "dft", "known_error": "These runs use's own PAW data, which differ from the ground state's."}, "notes": ["The gradients are for atoms at rest. Vzz is the tensor's principal value of largest size. A coupling is the size of eQVzz/h, for the isotope's tabulated quadrupole moment Q (Stone, IAEA, INDC(NDS)-0833, 2021).", "Spin–orbit coupling is left out, which can move the gradients at and beside Hg and Te. In our tests it moved some heavy elements' by next to nothing, and Bi's in Bi₂Se₃ by over half.", "We haven't compared a gradient at Hg with measurement, so the known error doesn't cover it."], "caution": "Some of these results are doubtful; see the notes after them.", "values": {"sites": {"Hg": {"Vzz_1e21_V_per_m2": -4.96, "asymmetry": 0.62, "Vzz_axis": "at 31° to its shortest bond (to S)", "isotope": "201Hg", "quadrupole_coupling_size_MHz": 46.4, "highest_NQR_line_MHz": 24.7}, "Te": {"Vzz_1e21_V_per_m2": -4.47, "asymmetry": 0.0}, "S": {"Vzz_1e21_V_per_m2": 1.48, "asymmetry": 0.0, "isotope": "33S", "quadrupole_coupling_size_MHz": 2.48, "highest_NQR_line_MHz": 1.24}}}, "structure": {"cell": {"a": 6.211, "c": 12.378}, "sites": [["Hg", "8d", 0.2844, 0.25, 0.125], ["Te", "4a", 0, 0, 0], ["S", "4b", 0, 0, 0.5]], "relaxed_in": "r²SCAN+rVV10", "starting_structure": "a calculated one from the Alexandria database"}, "ground_state": {"method": "r²SCAN+rVV10", "program": "dft", "energy_above_hull_meV_per_atom": 35, "magnetic_order": "none"}, "notes_on_the_results": {"notes": ["At Te and S, a coarser mesh of k-points may change the gradient by up to a quarter, or by 0.04 × 10²¹ V/m² where it is small.", "The remaining notes are on the crystal's structure and ground state.", "Learned potentials relaxed some other structures of this formula and put them higher, and DFT didn't calculate them, so one may still be lower.", "The ground state's bands, in r²SCAN+rVV10, touch or overlap only slightly, and that functional can close a real gap."]}, "run_times": {"this_property": ["r²SCAN+rVV10 single point with electric field gradients (8 atoms, 2,025 k-points): 70 s on 4 vCPUs (Intel Xeon).", "r²SCAN+rVV10 single point with electric field gradients on a coarser k-mesh as a check (8 atoms, 800 k-points): 87 s on 4 vCPUs (Intel Xeon).", "Together these used 10 vCPU-minutes."]}}